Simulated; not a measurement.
{"formula": "CrMnGaC", "space_group": "P-3m1", "property": "magnetic ground state among collinear orders", "method": {"name": "r²SCAN", "program": "dft", "known_error": "On metals of V to Ni other than oxides and halides in our tests, it told rightly whether a magnet has a net moment or is an antiferromagnet in 82 of 96, made strong magnets' net moments 14% too large on average, and gave moments to 13 of 22 that have no magnetic order. Its competing phases and elements may have used one too. Put on one zero, their energies agreed within 0.13 meV per atom in nine of ten, but about one magnetic run in fifty ended in another state."}, "notes": ["The moments are spins alone, and a site's is that within a sphere whose radius is about 0.4 of its atom's shortest bond.", "A label such as C1 counts that element's sites, in the structure's order.", "r²SCAN puts the magnetic metals Cr, Fe and Co too low in energy beside many of their compounds, so one that has been made can seem unstable, most of all where that element is among its competing phases.", "Plain r²SCAN's moments in the antiferromagnetic metals that we tested were about right where the measured ones are large, but 1 to 2 μB too high where those are about 2 μB or less. Plain r²SCAN also gives moments, small or large, to many metals that have no magnetic order."], "caution": "Some of these results are doubtful; see the notes after them.", "values": {"magnetic_order": "antiferromagnetic", "kind_of_order_is_decided_in_this_method": true, "net_moment_μB_per_formula_unit": 0.0, "site_moments_μB": {"Cr": [1.42, -1.42], "Mn": [2.37, -2.37], "Ga": [0.04, -0.04], "C1": [0.1, -0.1]}, "list_of_orders": [{"order": "parallel spins (1.5 μB on only half of the Cr)", "energy_meV_per_magnetic_atom": -5.3}, {"order": "spins opposed in all of the Cr–Cr pairs at 2.67 Å, none of the Mn–Mn pairs at 2.72 Å and all of the Cr–Mn pairs at 4.09 Å (0.4 μB on Cr)", "energy_meV_per_magnetic_atom": -2.8}, {"order": "spins opposed in all of the Cr–Cr pairs at 2.67 Å, none of the Mn–Mn pairs at 2.72 Å and none of the Cr–Mn pairs at 4.09 Å (0.6 μB on Cr)", "energy_meV_per_magnetic_atom": -0.6}, {"order": "parallel spins (0.2 μB on Cr)", "energy_meV_per_magnetic_atom": 0}, {"order": "the ground state's order (spins opposed in 2/3 of the Cr–Cr pairs at 2.67 Å, 1/3 of the Mn–Mn pairs at 2.72 Å and none of the Cr–Mn pairs at 4.09 Å)", "energy_meV_per_magnetic_atom": 9.8}, {"order": "Cr opposed to Mn (spins opposed in none of the Cr–Cr pairs at 2.67 Å, none of the Mn–Mn pairs at 2.72 Å and all of the Cr–Mn pairs at 4.09 Å)", "energy_meV_per_magnetic_atom": 33}]}, "structure": {"cell": {"a": 2.887, "c": 12.54}, "sites": [["Cr", "2d", "1/3", "2/3", 0.0868], ["Mn", "2d", "1/3", "2/3", 0.4119], ["Ga", "2d", "1/3", "2/3", 0.75], ["C", "1a", 0, 0, 0], ["C", "1b", 0, 0, 0.5]], "relaxed_in": "r²SCAN", "starting_structure": "a calculated one from the Open Quantum Materials Database"}, "ground_state": {"method": "r²SCAN", "program": "dft", "energy_above_hull_meV_per_atom": 20}, "notes_on_the_results": {"notes": ["By their coarse meshes of k-points, the list's energies can be several meV off.", "Spins are opposed in 2/3 of the Cr–Cr pairs at 2.74 Å and in 1/3 of the Mn–Mn pairs at 2.77 Å.", "This is the lowest state found from 25 collinear starts. The list's distances and energies, per Cr or Mn atom, are from rougher runs with fewer k-points, on the structure relaxed from parallel spins. With the two compared states relaxed and with the full k-points, this state lies 5.8 meV per Cr or Mn atom below parallel spins. The list leaves out further states, from +15.9 up.", "In its magnetic order, a distortion strains the crystal by up to 0.7% and shifts atoms by up to 0.06 Å, which is averaged out in the structure that is given."]}}